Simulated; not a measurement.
{"formula": "TlBr2F", "space_group": "C2/m", "property": "band gap", "method": {"name": "HSE06, without phonons or spin–orbit coupling, but for the values that name the coupling", "program": "dft", "known_error": "In our tests on 150 semiconductors to which it gave 1 to 4 eV, HSE06 missed the measured gap by 0.3 eV on average, and was up to about 1 eV too narrow in ionic ones."}, "notes": ["HSE06's band edges were sought on its k-mesh, at points where the ground state's bands lie at or near their edges, and where its own levels pointed to a narrower gap. So a place that symmetry doesn't fix is usually taken from those bands, and is only rough.", "The change that spin–orbit coupling makes to the gap is from HSE06 made self-consistent with it.", "Coordinates of k are in the reciprocal axes of the conventional cell."], "structure": {"cell": {"a": 6.929, "b": 10.803, "c": 6.582, "beta": 107.95}, "sites": [["Tl", "4g", 0, 0.1647, 0], ["Br", "8j", 0.2393, 0.1689, 0.741], ["F", "4i", 0.1589, 0, 0.1794]], "relaxed_in": "r²SCAN+rVV10", "starting_structure": "a calculated one, made by putting other elements into a structure from the Materials Project or the Crystallography Open Database and relaxing it with the learned potential PET-OMat"}, "values": {"band_gap_eV": 2.55, "gap_type": "indirect", "valence_top_at": "near k = (0.4, 0, 0.27)", "conduction_bottom_at": "Γ", "least_direct_gap_eV": 2.73, "least_direct_gap_at": "Γ", "band_gap_with_spin_orbit_eV": 2.52, "least_direct_gap_with_spin_orbit_eV": 2.68}, "ground_state": {"method": "r²SCAN+rVV10", "program": "dft", "energy_above_hull_meV_per_atom": 43, "band_gap_eV": 1.87, "band_gap_with_spin_orbit_eV": 1.86, "magnetic_order": "none"}, "notes_on_the_results": {"notes": ["The remaining notes are on the crystal's structure and ground state.", "Another structure of this formula, one from Alexandria in space group Immm, lies 33 meV per atom below the crystal."]}, "run_times": {"this_property": ["HSE06 single point with band energies, 2 runs (8 atoms): 14 s (45 k-points, bands at 8 k-points) and 15 s (3×3×3 k-mesh, bands at 2 k-points) on 16 vCPUs (Intel Xeon).", "HSE06+SOC single point with band energies (8 atoms, 3×3×3 k-mesh, bands at 2 k-points): 30 s on 16 vCPUs (AMD EPYC).", "Together these used 16 vCPU-minutes."]}}